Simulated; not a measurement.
{"formula": "Y3Ni7Si4", "space_group": "C2/m", "property": "plasma frequency and Fermi velocity", "method": {"name": "r²SCAN", "program": "The DFT code and BoltzTraP2 26.3.1", "known_error": "In our tests on 28 metals, its plasma frequencies missed the measured ones by 13% in the median and were mostly too high, most of all in the magnets Fe and FeSn, at 1.7 and 2.6 times the measured."}, "notes": ["BoltzTraP2 interpolated the bands from 787 irreducible k-points. The sums over the Fermi surface are at 300 K, without spin–orbit coupling. The plasma frequency is Drude's, unscreened. All electrons are taken to have one mean free path λ, which isn't calculated. Correlations that make electrons heavier are left out."], "values": {"plasma_frequency_eV": 2.47, "rms_fermi_velocity_1e5_m_per_s": 2.56, "resistivity_times_mean_free_path_1e-16_ohm_m2": 22.5, "lowest_plasma_frequency_eV": 2.0, "highest_plasma_frequency_eV": 2.98, "resistivity_times_mean_free_path_along_best_axis_1e-16_ohm_m2": 14.4, "resistivity_times_mean_free_path_along_worst_axis_1e-16_ohm_m2": 32.2}, "structure": {"cell": {"a": 14.691, "b": 3.84, "c": 8.985, "beta": 126.5}, "sites": [["Y", "2a", 0, 0, 0], ["Y", "4i", 0.3237, 0, 0.328], ["Ni", "2c", 0, 0, 0.5], ["Ni", "4i", 0.1645, 0, 0.4211], ["Ni", "4i", 0.3103, 0, 0.9729], ["Ni", "4i", 0.494, 0, 0.7233], ["Si", "4i", 0.1114, 0, 0.828], ["Si", "4i", 0.3358, 0, 0.7177]], "relaxed_in": "r²SCAN", "starting_structure": "a calculated one from the Alexandria database"}, "ground_state": {"method": "r²SCAN", "program": "dft", "energy_above_hull_meV_per_atom": 64, "magnetic_order": "none"}, "notes_on_the_results": {"notes": ["The plasma frequency is 2.98 eV along b, 2.32 at 8° from the normal to the bc plane and 2.00 at 8° from c, with a root mean square of 2.47. On their own k-mesh, these sums have 0.52 states per eV and atom at the Fermi level.", "The resistivity times λ is 14.4 × 10⁻¹⁶ Ω m² along b, 30.8 at 13° from the normal to the bc plane and 32.2 at 13° from c, with a harmonic mean of 22.5."]}, "run_times": {"this_property": ["r²SCAN single point with band energies, 5 runs (14 atoms, 240 k-points): from 14 s (bands at 111 k-points) to 35 s (bands at 787 k-points) on 16 vCPUs (AMD EPYC), summing to 2.0 min.", "BoltzTraP2, band interpolation and Boltzmann transport, 3 runs (14 atoms, 7 bands): from 2 s (111 irreducible k-points) to 4 s (787 irreducible k-points) on 4 vCPUs (AMD EPYC), summing to 9 s.", "Together these used 33 vCPU-minutes."]}}